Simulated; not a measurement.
{"formula": "Co2NiRh", "space_group": "I-4m2", "property": "magnetocrystalline anisotropy and orbital moments", "method": {"name": "r²SCAN with spin–orbit coupling, in the projected form, by second variation, summed by tetrahedra", "program": "dft", "known_error": "On 20 ferromagnetic metals in our tests, given their measured structures and orders, it had the measured easy direction for 16 and the anisotropy constant within a factor of two for 10, but another order can reverse its sign. r²SCAN has no unique form for spins that can tilt. On 60 random magnets with small cells, in the DFT code but with smearing, older PAW data and coarser k-meshes, the spin–orbit part in its multicollinear form, which we trust less, differed from the projected form's by a median of 21%, and had the other sign for 6. In the projected form, second variation came within 10% of self-consistent runs for 56 of the 58 of those that had both."}, "notes": ["The anisotropy field is 2K/M, the magnetic hardness is √(K/μ₀M²), and the bound on the energy product is for a coercivity as large as that field.", "The anisotropy is for 0 K, and includes the dipolar energy. We haven't tested the orbital moments against measurements.", "An element's sites are numbered as they come in the structure.", "The remaining notes are on the crystal's structure and ground state.", "r²SCAN puts the magnetic metals Cr, Fe and Co too low in energy beside many of their compounds, so one that has been made can seem unstable, most of all where that element is among its competing phases.", "r²SCAN can give a metal moments that are too large, or that the real one lacks, and can choose the wrong order."], "caution": "The crystal's structure or ground state is in some doubt; see the notes after the results.", "values": {"anisotropy_constant_MJ_per_m3": 0.34, "anisotropy_energy_meV_per_magnetic_atom": 0.033, "easy_axis": "c", "direction_is_clear_of_the_k_point_error": true, "anisotropy_field_T": 0.6, "magnetic_hardness_parameter": 0.46, "bound_on_the_energy_product_kJ_per_m3": 385, "spin_magnetisation_T": 1.41, "orbital_moments_μB": {"spins along c": {"Co1": 0.08, "Co2": 0.088, "Ni": 0.04, "Rh": 0.061}, "spins along a": {"Co1": 0.079, "Co2": 0.089, "Ni": 0.044, "Rh": 0.065}}}, "structure": {"cell": {"a": 3.636, "c": 7.081}, "sites": [["Co", "2a", 0, 0, 0], ["Co", "2c", 0, 0.5, 0.25], ["Ni", "2b", 0, 0, 0.5], ["Rh", "2d", 0, 0.5, 0.75]], "relaxed_in": "r²SCAN", "starting_structure": "a calculated one from the Alexandria database"}, "ground_state": {"method": "r²SCAN", "program": "dft", "energy_above_hull_meV_per_atom": 17, "magnetic_order": "ferromagnetic"}, "notes_on_the_results": {"notes": ["Spin–orbit coupling is added to the collinear state by second variation. In r²SCAN the spin moments within atomic spheres are Co1 2.09, Co2 2.14, Ni 0.81, Rh 0.94 μB. The magnetic atoms are taken to be those of Co1, Co2 and Ni.", "The easy axis is c. Spins at right angles to it, along a, cost 0.0329 meV per magnetic atom more, so K = 0.337 MJ/m³, to within about 0.056 from the k-points and how they are summed.", "In meV per magnetic atom, the energy along a less that along c is made of +0.0321 from spin–orbit coupling in second variation with smearing, −0.0018 from removing the smearing and +0.0025 from the dipolar fields between the atoms (without a sample's shape). Half the change in each element's spin–orbit energy is Co −0.0017, Ni −0.0475, Rh +0.0840. That splits what two elements cause together equally between them, and would add up to the first part if second order were exact.", "Orbital moments are means over a site's atoms, projected on orthogonalised (Löwdin) atomic orbitals, in second variation, and positive where parallel to the atom's spin.", "The dipolar part is summed over the spin density of the run without spin–orbit coupling. It leaves out each atom's field on itself, taking an atom to be all the points that lie nearest to it.", "In its projected form, r²SCAN sees the spin density only along the direction that is being tested, so a tilt of the spins away from that direction has no exchange field.", "The finest k-mesh has 23,328 points. The directions' energies are summed on it by tetrahedra, which have no smearing but converge more slowly with the k-mesh. The density, the spin and orbital moments and the elements' shares have a Gaussian smearing of 0.1 eV. The PAW data and the cutoff, of 561 eV, are the defaults of the DFT code.", "The remaining notes are on the crystal's structure and ground state.", "The ground state leaves out spin–orbit coupling, which is strong on Rh, and can change or remove the moments, and with them the order and any gap."]}, "run_times": {"this_property": ["r²SCAN single point (4 atoms, 864 k-points, spin-polarised): 65 s on 4 vCPUs (Intel Xeon).", "NumPy and SciPy, dipolar sum over the spin density: 5 s on 4 vCPUs (Intel Xeon).", "r²SCAN single point with force-theorem magnetic anisotropy, continued from the converged state, 2 runs (4 atoms, 864 k-points, spin-polarised): 4.0 min (6,912-point k-mesh for the non-self-consistent bands) and 6.3 min (23,328-point k-mesh for the non-self-consistent bands) on 4 vCPUs (Intel Xeon).", "Together these used 46 vCPU-minutes."]}}